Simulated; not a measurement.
{"formula": "BaScF5", "space_group": "C2/c", "property": "Seebeck coefficient against doping and temperature", "of": {"carriers": "holes"}, "method": {"name": "Boltzmann equation at a constant relaxation time, on r²SCAN's bands with spin–orbit coupling", "program": "The DFT code and BoltzTraP2 26.3.1", "known_error": "In our only tests with gaps over 1 eV in r²SCAN, on three oxides and TiCoSb, whose gaps reach 2.2 eV, it fell short of all 14 measured coefficients, typically by a third."}, "notes": ["BoltzTraP2 interpolated the bands from 84 k-points that symmetry leaves distinct, and misses further points near the edges by about 2 meV.", "Each mass is that of one parabolic band with as many holes and the same conductivity or Seebeck coefficient.", "The values without an axis are for grains of all orientations side by side. In so low a symmetry the axes are the conductivity's principal ones, which are found anew at each doping and temperature.", "While one sign of carrier conducts, the coefficient depends on how the relaxation time changes with energy, and not on its length. The second set of values has scattering in proportion to the density of states, which in doped crystals missed measurements by more, nearly always falling short, and sometimes had the wrong sign.", "Doping only moves the Fermi level in the static crystal's bands, which is crude at 10²¹ per cm³. Phonon drag and polarons are left out, and whether the crystal can be so doped or so heated isn't calculated.", "The remaining notes are on the crystal's structure and ground state.", "The gap of a halide in r²SCAN is typically 25 to 35% too narrow, by our tests."], "caution": "Some of these results are doubtful; see the notes after them.", "values": {"net_doping_per_cm3": [1e+18, 1e+19, 1e+20, 1e+21], "seebeck_coefficient_microvolt_per_K": {"300 K": [817, 619, 420, 222], "600 K": [885, 686, 488, 291], "900 K": [930, 732, 534, 336]}, "seebeck_coefficient_with_scattering_by_density_of_states_microvolt_per_K": {"300 K": [793, 595, 396, 199], "600 K": [879, 681, 483, 287], "900 K": [944, 746, 548, 352]}, "seebeck_coefficient_by_axis_microvolt_per_K": {"best conducting": {"300 K": [806, 608, 409, 211], "600 K": [871, 672, 474, 276], "900 K": [916, 718, 520, 322]}, "second": {"300 K": [856, 658, 460, 261], "600 K": [926, 728, 529, 332], "900 K": [966, 768, 570, 372]}, "third": {"300 K": [822, 624, 425, 226], "600 K": [868, 669, 471, 272], "900 K": [899, 701, 503, 304]}}, "conductivity_over_relaxation_time_1e18_per_ohm_m_s": {"300 K": [0.0016, 0.016, 0.16, 1.5], "600 K": [0.00097, 0.0097, 0.097, 0.93], "900 K": [0.00078, 0.0078, 0.078, 0.76]}, "conductivity_over_relaxation_time_by_axis_1e18_per_ohm_m_s": {"best conducting": {"300 K": [0.0034, 0.033, 0.33, 3.1], "600 K": [0.0019, 0.019, 0.19, 1.8], "900 K": [0.0014, 0.014, 0.14, 1.4]}, "second": {"300 K": [0.00089, 0.0089, 0.088, 0.87], "600 K": [0.00075, 0.0075, 0.075, 0.74], "900 K": [0.00073, 0.0073, 0.073, 0.73]}, "third": {"300 K": [0.00049, 0.0049, 0.048, 0.46], "600 K": [0.00029, 0.0029, 0.029, 0.28], "900 K": [0.00021, 0.0021, 0.021, 0.2]}}, "fermi_level_below_the_valence_band_top_eV": {"300 K": [-0.2, -0.14, -0.08, -0.02], "600 K": [-0.45, -0.33, -0.21, -0.09], "900 K": [-0.71, -0.53, -0.35, -0.17]}, "conductivity_mass_in_electron_masses": {"300 K": [18, 18, 18, 19], "600 K": [29, 29, 29, 30], "900 K": [36, 36, 36, 37]}, "seebeck_mass_in_electron_masses": {"300 K": [12, 12, 12, 12], "600 K": [10, 10, 10, 10], "900 K": [9.8, 9.8, 9.8, 9.8]}, "highest_power_factor_over_relaxation_time_1e10_W_per_m_K2_s": {"300 K": 7.2, "600 K": 7.9, "900 K": 8.6}, "doping_at_that_power_factor_per_cm3": {"300 K": 1e+21, "600 K": 1e+21, "900 K": 1e+21}, "seebeck_coefficient_at_that_power_factor_microvolt_per_K": {"300 K": 222, "600 K": 291, "900 K": 336}, "gap_of_these_bands_eV": 6.57}, "structure": {"cell": {"a": 4.478, "b": 15.321, "c": 5.557, "beta": 91.59}, "sites": [["Ba", "4e", 0, 0.1666, 0.25], ["Sc", "4e", 0, 0.4272, 0.25], ["F", "4e", 0, 0.8793, 0.25], ["F", "8f", 0.0099, 0.3236, 0.0133], ["F", "8f", 0.2283, 0.4751, 0.5822]], "relaxed_in": "r²SCAN", "starting_structure": "a guess, made by putting other elements into another crystal's structure, and relaxing or resizing it with learned potentials"}, "ground_state": {"method": "r²SCAN", "program": "dft", "energy_above_hull_meV_per_atom": 32, "magnetic_order": "none"}, "notes_on_the_results": {"notes": ["The holes are so heavy that they may hop rather than move in bands, which the calculation assumes.", "The bands have a gap of 6.57 eV, against a gap of 6.57 eV without spin–orbit coupling.", "Within 0.3 eV of their top, the valence bands have maxima at the zone-boundary point k = (0.5, 0.5, 0) (one valley), at Γ (one valley, 0.01 eV lower), at the zone-boundary point k = (0.5, 0.5, −0.5) (one valley, 0.06 eV lower), at Γ (one valley, 0.13 eV lower) and further off at other points. Here k is in the reciprocal axes of the conventional cell. Valleys with a barrier of under 15 meV between them count as one.", "The highest power factor is sought among the dopings of 10¹⁷ to 10²¹ per cm³ that give the coefficient the carriers' own sign, and leave the Fermi level within 0.5 eV of the gap. At 300, 600 and 900 K it is still rising at one of those limits."]}, "run_times": {"this_property": ["r²SCAN+SOC single point with band energies, 2 runs (14 atoms, 48 k-points): 18 s (bands at 50 k-points) and 40 s (bands at 74 k-points) on 16 vCPUs (Intel Xeon).", "BoltzTraP2, band interpolation and Boltzmann transport (14 atoms, 20 bands, 84 irreducible k-points): 8 s on 4 vCPUs (AMD EPYC).", "BoltzTraP2, band interpolation and search for valleys (14 atoms, 20 bands, 84 irreducible k-points): 3 s on 4 vCPUs (AMD EPYC).", "Together these used 16 vCPU-minutes."]}}